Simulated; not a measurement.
{"material": "CaPdIn", "space_group": "Pnma (62)", "method": "Plane-wave PAW DFT in our DFT code, on a perfect, fully ordered crystal, which may really be disordered, or stable only at another pressure or temperature. The main method, r²SCAN, relaxed it at 0 K within its space group, and searched its primitive cell for a lower electronic or magnetic state. Its Fermi surface is in r²SCAN, PBEsol, LAK (the meta-GGA of Lebeda, Aschebrock and Kümmel), HSE06 and r²SCAN with spin–orbit coupling, all from that structure and any moments, with no further search. Spin–orbit coupling is left out unless it's named. The interpolated bands were cut into sheets at a row of energies, for a thermal mean at 295 K, and Chambers's formula was summed over the electrons' semiclassical orbits on them, without magnetic breakdown. Except in any section on phonons, the scattering isn't calculated. Every state is assumed to have either the same mean free path λ or the same relaxation time, whose size then cancels from the weak-field Hall coefficient. In r²SCAN, PBEsol, LAK, HSE06 and r²SCAN with spin–orbit coupling the sheets are the program's coarser ones, since the run with the usual ones failed. The Hall tensors for assumed scattering in r²SCAN, PBEsol, LAK, HSE06 and r²SCAN with spin–orbit coupling, at 295 K, and any bands' parts of them, come instead from further runs, in which our own code summed the weak-field limit of Chambers's formula over the sheets' triangles, with no orbits. Those sheets were cut at the usual accuracy, though in r²SCAN, PBEsol, LAK, HSE06 and r²SCAN with spin–orbit coupling without the program's optional refinement.", "definitions": "The Hall tensor R is that of E = (R B) × J, and is negative for electrons. Its mean is a third of its trace. The Hall density is 1/|eR|, from that mean, and counts the carriers only for a single round pocket. ρλ is the resistivity times an equal path, and its mean is that of the mean conductivity. The Hall mobility is the size of the mean R over the mean resistivity, so in an anisotropic metal it mixes directions. It's left out where the anisotropy is extreme, or puts it above the mobility for every choice of axes. The ballistic conductance is per area of the named plane. x lies along a, y in the plane of a and b, and z at right angles to both.", "tests": "Our tests, as shares of a Hall tensor's largest component (or of 0.5e-10 m³/C, if that is more), for assumed scattering: in the main method, finer meshes and sheets moved about 4,000 metals' tensors at 0 K by a median 0.3%, about one in 100 by over 10%, and the worst by 56%. Our own sum over the triangles stands in for the orbits where the usual sheets failed, where ρλ differs over tenfold between directions, or where the tensors at 0 and 295 K lie very far apart. In PBEsol, VASP with BoltzTraP2 repeated 131 cells of up to 8 atoms within a median 2.5% for equal paths and 5% for equal times, though a tenth were over about 20% off, and the worst 73%. The finer settings moved the mean transverse magnetoresistance at 100 T nm by a median 0.3% of itself and up to 20%, where it's over 0.001%. HSE06's k-mesh is twice as coarse as the others', and neither it nor the phonons' meshes were tested.", "lab_check": "Our Hall coefficients missed their lab check, which was fixed beforehand for equal paths. In 15 nonmagnetic compounds at room temperature, two of them silicides and none an aluminide, the main method's differed from the measured ones by a median 59%, with one sign wrong, and 5 of 14 elements' signs were wrong too. For equal times the compounds' differed by 57%, with no sign wrong. With the phonons' own scattering they differed by 39%, with no sign wrong, in the 14 that gave a value. Most of the measurements are of films or were read off figures, and three doubtful ones were left out. Other studies of three of our worst misses, which we looked for only afterwards, differ from those used by up to tenfold and lie nearer to ours, so these figures may overstate our errors up to twofold.", "series": ["Crystals in Pnma with 4 Ca, 4 In and 4 X in the primitive cell: Hall coefficients", "Crystals in Pnma with 4 Ca, 4 Pd and 4 X in the primitive cell: Hall coefficients"], "doubts": ["Some of these results are doubtful; see the notes after them."], "with_the_phonons'_scattering": "Its phonons weren't calculated, so its stability is unchecked too.", "Hall_coefficient_at_295_K_for_assumed_scattering_1e-10_m3_C": {"r²SCAN": {"equal_mean_free_paths": {"field along a": 3.59, "field along b": -0.17, "field along c": 2.52, "mean": 1.98}, "equal_relaxation_times": {"field along a": 4.89, "field along b": 1.09, "field along c": 1.58, "mean": 2.52}}, "PBEsol": {"equal_mean_free_paths": {"field along a": 3.54, "field along b": -0.333, "field along c": 2.33, "mean": 1.85}, "equal_relaxation_times": {"field along a": 4.72, "field along b": 0.845, "field along c": 1.11, "mean": 2.23}}, "LAK": {"equal_mean_free_paths": {"field along a": 3.43, "field along b": 0.054, "field along c": 2.53, "mean": 2.0}, "equal_relaxation_times": {"field along a": 5.03, "field along b": 1.69, "field along c": 1.76, "mean": 2.83}}, "HSE06": {"equal_mean_free_paths": {"field along a": 3.67, "field along b": 0.687, "field along c": 2.53, "mean": 2.29}, "equal_relaxation_times": {"field along a": 5.02, "field along b": 1.45, "field along c": 1.61, "mean": 2.69}}, "r²SCAN with spin–orbit coupling": {"equal_mean_free_paths": {"field along a": 3.72, "field along b": -0.187, "field along c": 2.56, "mean": 2.03}, "equal_relaxation_times": {"field along a": 4.96, "field along b": 1.2, "field along c": 1.66, "mean": 2.6}}}, "its_mean_for_equal_paths": {"sign": "All 5 methods with a value have it positive, though they share that assumption.", "range_across_methods_1e-10_m3_C": 0.44, "as_percent_of_their_mean_size": 22.0}, "from_that_mean": {"r²SCAN": {"sign": "as of holes", "Hall_density_1e22_per_cm3": 3.15, "Hall_density_per_atom": 0.714, "Hall_mobility_for_each_nm_of_path_cm2_V_s": 1.18}, "PBEsol": {"sign": "as of holes", "Hall_density_1e22_per_cm3": 3.38, "Hall_density_per_atom": 0.765, "Hall_mobility_for_each_nm_of_path_cm2_V_s": 1.12}, "LAK": {"sign": "as of holes", "Hall_density_1e22_per_cm3": 3.11, "Hall_density_per_atom": 0.705, "Hall_mobility_for_each_nm_of_path_cm2_V_s": 1.18}, "HSE06": {"sign": "as of holes", "Hall_density_1e22_per_cm3": 2.72, "Hall_density_per_atom": 0.615, "Hall_mobility_for_each_nm_of_path_cm2_V_s": 1.38}, "r²SCAN with spin–orbit coupling": {"sign": "as of holes", "Hall_density_1e22_per_cm3": 3.07, "Hall_density_per_atom": 0.695, "Hall_mobility_for_each_nm_of_path_cm2_V_s": 1.2}}, "by_band_in_r²SCAN_for_equal_paths": {"about": "The bands near the Fermi level, upwards in energy, but for those with next to no part. Two that a screw axis sticks together on a face of the zone count as one.", "bands": [{"percent_of_the_conductivity": 12.2, "part_of_the_mean_Hall_coefficient_1e-10_m3_C": 1.79}, {"percent_of_the_conductivity": 48.0, "part_of_the_mean_Hall_coefficient_1e-10_m3_C": 0.484}, {"percent_of_the_conductivity": 39.8, "part_of_the_mean_Hall_coefficient_1e-10_m3_C": -0.279}, {"percent_of_the_conductivity": 0.0, "part_of_the_mean_Hall_coefficient_1e-10_m3_C": -0.018}]}, "magnetoresistance": {"about": "The rise of the resistivity in a field, in % and to no finer than 0.001, for equal paths. It depends only on the field times the path. A mean is over fields and currents along x, y and z. These values have no lab check.", "transverse_mean": {"r²SCAN": {"100 T nm": 3.3, "1000 T nm": 66.0}, "PBEsol": {"100 T nm": 3.5, "1000 T nm": 67.0}, "LAK": {"100 T nm": 3.3, "1000 T nm": 68.0}, "HSE06": {"100 T nm": 3.3, "1000 T nm": 65.0}, "r²SCAN with spin–orbit coupling": {"100 T nm": 4.6, "1000 T nm": 88.0}}, "longitudinal_mean": {"r²SCAN": {"100 T nm": 1.7, "1000 T nm": 26.0}, "PBEsol": {"100 T nm": 1.8, "1000 T nm": 26.0}, "LAK": {"100 T nm": 1.7, "1000 T nm": 25.0}, "HSE06": {"100 T nm": 1.6, "1000 T nm": 24.0}, "r²SCAN with spin–orbit coupling": {"100 T nm": 1.6, "1000 T nm": 22.0}}, "in_r²SCAN_at_100_T_nm": {"field along x": {"current along x": 1.8, "current along y": 0.95, "current along z": 5.6}, "field along y": {"current along x": 2.4, "current along y": 0.6, "current along z": 3.2}, "field along z": {"current along x": 5.0, "current along y": 2.7, "current along z": 2.8}}}, "Fermi_surface": {"r²SCAN": {"rho_lambda_1e-16_ohm_m2": {"along a": 19.5, "along b": 11.5, "along c": 24.1, "mean": 16.7}, "mean_speed_1e5_m_s": 6.46, "ballistic_conductance_1e15_S_m2": {"(001)": 0.344, "(100)": 0.386, "(010)": 0.542, "(110)": 0.534, "(101)": 0.379, "(011)": 0.517, "(111)": 0.513}}, "PBEsol": {"rho_lambda_1e-16_ohm_m2": {"along a": 18.8, "along b": 11.5, "along c": 23.7, "mean": 16.4}, "mean_speed_1e5_m_s": 6.22, "ballistic_conductance_1e15_S_m2": {"(001)": 0.352, "(100)": 0.398, "(010)": 0.547, "(110)": 0.542, "(101)": 0.388, "(011)": 0.523, "(111)": 0.521}}, "LAK": {"rho_lambda_1e-16_ohm_m2": {"along a": 20.2, "along b": 11.4, "along c": 25.5, "mean": 17.0}, "mean_speed_1e5_m_s": 6.49, "ballistic_conductance_1e15_S_m2": {"(001)": 0.329, "(100)": 0.373, "(010)": 0.543, "(110)": 0.532, "(101)": 0.366, "(011)": 0.514, "(111)": 0.509}}, "HSE06": {"rho_lambda_1e-16_ohm_m2": {"along a": 19.4, "along b": 11.6, "along c": 23.6, "mean": 16.6}, "mean_speed_1e5_m_s": 7.47, "ballistic_conductance_1e15_S_m2": {"(001)": 0.347, "(100)": 0.389, "(010)": 0.538, "(110)": 0.532, "(101)": 0.381, "(011)": 0.519, "(111)": 0.515}}, "r²SCAN with spin–orbit coupling": {"rho_lambda_1e-16_ohm_m2": {"along a": 19.7, "along b": 11.5, "along c": 25.0, "mean": 16.9}, "mean_speed_1e5_m_s": 6.37, "ballistic_conductance_1e15_S_m2": {"(001)": 0.334, "(100)": 0.379, "(010)": 0.54, "(110)": 0.531, "(101)": 0.373, "(011)": 0.513, "(111)": 0.509}}}, "at_0_K": {"Hall_coefficient_1e-10_m3_C": {"r²SCAN": {"equal_mean_free_paths": {"field along a": 3.71, "field along b": -0.117, "field along c": 2.58, "mean": 2.06}, "equal_relaxation_times": {"field along a": 4.94, "field along b": 1.1, "field along c": 1.61, "mean": 2.55}}}, "largest_change_of_a_component_with_finer_meshes_and_sheets_in_r²SCAN": {"equal_mean_free_paths": {"1e-10_m3_C": 0.012, "percent_of_the_largest_component": 0.3}, "equal_relaxation_times": {"1e-10_m3_C": 0.016, "percent_of_the_largest_component": 0.3}}}, "copper_calculated_likewise": {"Hall_coefficient_at_295_K_1e-10_m3_C": {"with_the_phonons'_scattering": {"r²SCAN": -0.399, "PBEsol": -0.389, "RPBE": -0.477}, "equal_mean_free_paths": {"r²SCAN": -0.357, "PBEsol": -0.358, "LAK": -0.35, "HSE06": -0.375}, "equal_relaxation_times": {"r²SCAN": -0.452, "PBEsol": -0.453, "LAK": -0.444, "HSE06": -0.472}}, "transverse_magnetoresistance_at_100_T_nm_percent": {"r²SCAN": 0.027, "PBEsol": 0.027, "LAK": 0.027, "HSE06": 0.028}}, "structure_in_r²SCAN": {"conventional_cell": {"lengths_A": [7.3018, 4.4032, 8.4426], "angles_deg": [90.0, 90.0, 90.0]}, "primitive_vectors_A": [[7.3018, 0.0, 0.0], [0.0, 4.4032, 0.0], [0.0, 0.0, 8.4426]], "fractional_sites": [["Ca", 0.0325, 0.25, 0.1784], ["Ca", 0.4675, 0.75, 0.6784], ["Ca", 0.9675, 0.75, 0.8216], ["Ca", 0.5325, 0.25, 0.3216], ["Pd", 0.2692, 0.25, 0.8735], ["Pd", 0.2308, 0.75, 0.3735], ["Pd", 0.7308, 0.75, 0.1265], ["Pd", 0.7692, 0.25, 0.6265], ["In", 0.1466, 0.25, 0.5624], ["In", 0.3534, 0.75, 0.0624], ["In", 0.8534, 0.75, 0.4376], ["In", 0.6466, 0.25, 0.9376]]}, "notes_on_the_results": {"doubts": ["In HSE06 the program warned of a possible lower state, with a gap or unpaired spins, though true metals can get that warning too. None was searched for.", "For a field along at least one axis, the Hall coefficient's sign depends on the scattering.", "In r²SCAN its ρλ differs 2.1-fold between directions, so a polycrystal's Hall coefficient can lie far from this mean."]}, "run_times": ["r²SCAN relaxation of the crystal, with a search for lower electronic states, in our DFT code (12 atoms): 391 s on 32 vCPUs (AMD EPYC 9755).", "r²SCAN Fermi sheets at 295 K, with their orbits in a magnetic field, in our DFT code, in which at least one calculation stopped for want of memory: 113 s on 16 vCPUs (Intel Xeon).", "r²SCAN Fermi sheets at 295 K, with their orbits in a magnetic field, in our DFT code (12 atoms): 197 s on 16 vCPUs (Intel Xeon).", "r²SCAN Fermi sheets at 0 K, with their orbits in a magnetic field, in our DFT code, 2 runs (12 atoms): 51 to 98 s each on 16 vCPUs (AMD EPYC).", "PBEsol Fermi sheets at 295 K, with their orbits in a magnetic field, in our DFT code, in which at least one calculation stopped for want of memory: 116 s on 16 vCPUs (AMD EPYC 9755).", "PBEsol Fermi sheets at 295 K, with their orbits in a magnetic field, in our DFT code (12 atoms): 87 s on 16 vCPUs (Intel Xeon).", "LAK Fermi sheets at 295 K, with their orbits in a magnetic field, in our DFT code, in which at least one calculation stopped for want of memory: 75 s on 16 vCPUs (AMD EPYC).", "LAK Fermi sheets at 295 K, with their orbits in a magnetic field, in our DFT code (12 atoms): 52 s on 16 vCPUs (AMD EPYC).", "HSE06 Fermi sheets at 295 K, with their orbits in a magnetic field, in our DFT code, in which at least one calculation stopped for want of memory: 250 s on 16 vCPUs (AMD EPYC 9755).", "HSE06 Fermi sheets at 295 K, with their orbits in a magnetic field, in our DFT code (12 atoms): 175 s on 16 vCPUs (Intel Xeon).", "r²SCAN with spin–orbit coupling Fermi sheets at 295 K, with their orbits in a magnetic field, in our DFT code, in which at least one calculation stopped for want of memory: 504 s on 16 vCPUs (Intel Xeon).", "r²SCAN with spin–orbit coupling Fermi sheets at 295 K, with their orbits in a magnetic field, in our DFT code (12 atoms): 267 s on 16 vCPUs (Intel Xeon).", "r²SCAN Fermi sheets at 295 K, for the sum over their triangles, in our DFT code (12 atoms): 34 s on 16 vCPUs (AMD EPYC).", "PBEsol Fermi sheets at 295 K, for the sum over their triangles, in our DFT code (12 atoms): 51 s on 16 vCPUs (Intel Xeon).", "LAK Fermi sheets at 295 K, for the sum over their triangles, in our DFT code (12 atoms): 40 s on 16 vCPUs (AMD EPYC).", "HSE06 Fermi sheets at 295 K, for the sum over their triangles, in our DFT code (12 atoms): 176 s on 16 vCPUs (Intel Xeon).", "r²SCAN with spin–orbit coupling Fermi sheets at 295 K, for the sum over their triangles, in our DFT code (12 atoms): 156 s on 16 vCPUs (AMD EPYC)."]}